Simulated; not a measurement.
{"formula": "Rb2NaPu3O12", "space_group": "R-3m", "property": "magnetic ground state among collinear orders", "method": {"name": "r²SCAN+U (U = 1 eV on Pu)", "program": "dft", "known_error": "Our tests don't give its error for the magnetic order of a compound of Np or Pu, and it can choose the wrong order, or give one to a crystal that really has none."}, "notes": ["The moments are spins alone, and a site's is that within a sphere whose radius is about 0.4 of its atom's shortest bond.", "A label such as O1 counts that element's sites, in the structure's order.", "The values with spin–orbit coupling rest on a further run, with no atom moved and the spins started along c. All the others leave it out. A small change in an actinide's spin doesn't show that the coupling matters little.", "The moments on plutonium are the spins alone, without the orbital moment, which opposes the spin and is usually as large or larger. The real moments on plutonium, and their order, may be quite different, or they may vanish.", "With spin–orbit coupling a gap in r²SCAN+U is usually too narrow, so it needn't be nearer the real one than the gap without."], "caution": "Some of these results are doubtful; see the notes after them.", "structure": {"cell": {"a": 7.979, "c": 17.28}, "sites": [["Rb", "6c", 0, 0, 0.3823], ["Na", "3a", 0, 0, 0], ["Pu", "9d", 0.5, 0, 0.5], ["O", "18h", 0.1283, 0.8717, 0.1778], ["O", "18h", 0.1515, 0.8485, 0.9367]], "relaxed_in": "r²SCAN+U (U = 1 eV on Pu)", "starting_structure": "a calculated one from the Alexandria database"}, "values": {"magnetic_order": "ferrimagnetic", "kind_of_order_is_decided_in_this_method": false, "net_moment_μB_per_formula_unit": 1.0, "magnetisation_T": 0.037, "site_moments_μB": {"Pu": [1.03, -1.05], "O1": [-0.01, -0.09], "O2": [0.05, -0.05]}, "with_spin_orbit": {"sizes_of_spin_moments_μB": {"Pu": 0.99}, "net_spin_moment_μB_per_formula_unit": 0.97}, "without_it_on_the_same_k_points": {"sizes_of_spin_moments_μB": {"Pu": 1.04}, "net_spin_moment_μB_per_formula_unit": 1.0}, "list_of_orders": [{"order": "the ground state's order (spins opposed in 2/3 of the Pu–Pu pairs at 3.99 Å, 2/3 at 6.20 Å and 2/3 at 6.91 Å)", "energy_meV_per_magnetic_atom": -11.1}, {"order": "spins opposed in 2/3 of the Pu–Pu pairs at 3.99 Å, 1/3 at 6.20 Å and 2/3 at 6.91 Å", "energy_meV_per_magnetic_atom": -11.0}, {"order": "spins opposed in 2/3 of the Pu–Pu pairs at 3.99 Å, 1/3 at 6.20 Å and 1/3 at 6.91 Å", "energy_meV_per_magnetic_atom": -10.6}, {"order": "spins opposed in none of the Pu–Pu pairs at 3.99 Å, all at 6.20 Å and none at 6.91 Å", "energy_meV_per_magnetic_atom": -0.2}, {"order": "parallel spins", "energy_meV_per_magnetic_atom": 0}]}, "ground_state": {"method": "r²SCAN+U", "program": "dft", "energy_above_hull_meV_per_atom": 77}, "notes_on_the_results": {"notes": ["By their coarse meshes of k-points, the list's energies can be several meV off.", "The magnetic order is undecided, since the lowest states are too close to rank with confidence. One of them has opposed spins and no net moment, and the values are for another. Spins are opposed in 2/3 of the Pu–Pu pairs at 3.99 Å. The pairs that O bridges at over 140° are Pu–O–Pu at 3.99 Å (144°), 2/3 opposed.", "This is the lowest state found from six collinear starts. The list's distances and energies, per Pu, are from rougher runs with fewer k-points, on the structure relaxed from parallel spins. With the full k-points, and relaxed only where that promised a gain, this state lies 11.1 meV per Pu below parallel spins. Relaxing this order promised next to no gain, so its structure is the one to which the parallel start relaxed. The list leaves out the state without moments, which lies at +919.", "The electrons with a U may settle in several states, and this is the lowest that a search found in this cell."]}}